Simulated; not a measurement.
{"formula": "Ag2HgGeTe3S", "space_group": "Cm", "property": "electronic permittivity and Born charges", "method": {"name": "HSE06 perturbation theory, with the ions held, on the structure from r²SCAN+rVV10", "program": "dft", "known_error": "In our tests of HSE06 on 19 crystals without moments, the electronic permittivity was typically 2% from the measured one, and at worst 35% too low."}, "notes": ["The structure's stability wasn't tested in HSE06.", "The values leave out spin–orbit coupling.", "The remaining notes are on the crystal's structure and ground state.", "r²SCAN+rVV10 puts Cu's and Ag's filled d levels too high, so such a compound's gap is typically 0.6 to 1.1 eV too narrow, and can close."], "caution": "Some of these results are doubtful; see the notes after them.", "structure": {"cell": {"a": 8.753, "b": 8.765, "c": 7.413, "beta": 125.43}, "sites": [["Ag", "4b", 0, 0.217, 0], ["Hg", "2a", 0.4256, 0, 0.5103], ["Ge", "2a", 0.9636, 0, 0.5453], ["Te", "2a", 0.3332, 0, 0.8138], ["Te", "4b", 0.3771, 0.2689, 0.2792], ["S", "2a", 0.8436, 0, 0.7389]], "relaxed_in": "r²SCAN+rVV10", "starting_structure": "a calculated one from the Open Quantum Materials Database"}, "values": {"electronic_permittivity": null, "refractive_index": null, "principal_refractive_indices": null, "birefringence": null, "reflectance_below_the_gap": null, "electronic_polarisability_Å3_per_formula_unit": null, "electronic_permittivity_tensor": null, "born_charges_e": null}, "ground_state": {"method": "r²SCAN+rVV10", "program": "dft", "energy_above_hull_meV_per_atom": 37, "magnetic_order": "none"}, "notes_on_the_results": {"notes": ["The numbers that follow are only as calculated, and are too unsure to count as results. The response to a field didn't converge with the k-points of our usual mesh, and no finer one was run.", "Electronic permittivity ε∞, with the ions held: 9.89 along b, and from 7.66 to 8.69 in the plane of a and c, with a mean of 8.75. Well below the gap and above the vibrations, the mean gives a refractive index of 2.958, and the birefringence is 0.376.", "Born charges in e, as means over directions: Ag +1.10, Hg +2.62 (principal values +1.48, +2.92 and +3.45), Ge +2.65, Te1 −1.62 (principal values −2.10, −1.51 and −1.24), Te2 −1.69 (principal values −2.78, −1.38 and −0.91), S −2.48 (principal values −3.53, −2.02 and −1.90).", "Where the gap without exact exchange is narrow or closed, as it is here, HSE06's electronic permittivity can be far off."]}, "run_times": {"this_property": ["HSE06 single point (8 atoms, 32 k-points): 30 s on 16 vCPUs (AMD EPYC).", "HSE06 DFPT permittivity and Born charges with their ground state (8 atoms, 32 k-points): 16 min on 16 vCPUs (AMD EPYC).", "Together these used 4.4 vCPU-hours."]}}